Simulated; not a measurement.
{"formula": "SrAg2TiF8", "space_group": "P2/m", "property": "lattice thermal conductivity", "of": {"temperature_K": 300}, "method": {"name": "the phonons' Boltzmann equation with three-phonon, four-phonon and isotope scattering, and wave-like tunnelling between branches, on forces from r²SCAN", "program": "The DFT code, phono3py 4.13 and FourPhonon 1.3, with our own scripts for the force constants", "known_error": "In our tests near 300 K, some in PBEsol, crystals that were too anharmonic for this method or had imaginary modes came out at 0.3 to 4 times the measured value."}, "notes": ["The crystal is taken as perfectly ordered, and any mixing of its elements on one kind of site, as in a solid solution, would usually lower the conductivity, and greatly if their masses differ widely.", "Wavevectors q are in the reciprocal axes of the conventional cell.", "The remaining notes are on the crystal's structure and ground state.", "r²SCAN puts Cu's and Ag's filled d levels too high, so such a compound's gap is typically 1 to 2 eV too narrow, and can close."], "caution": "Some of these results are doubtful; see the notes after them.", "values": {"conductivity_W_per_m_K": null}, "structure": {"cell": {"a": 4.372, "b": 7.307, "c": 5.617, "beta": 95.18}, "sites": [["Ag", "2i", 0, 0.2542, 0], ["Sr", "1g", 0.5, 0, 0.5], ["Ti", "1h", 0.5, 0.5, 0.5], ["F", "2m", 0.0106, 0, 0.2595], ["F", "2n", 0.141, 0.5, 0.2956], ["F", "4o", 0.3763, 0.3069, 0.6942]], "relaxed_in": "r²SCAN", "starting_structure": "a calculated one from the Alexandria database"}, "ground_state": {"method": "r²SCAN", "program": "dft", "energy_above_hull_meV_per_atom": 64, "magnetic_order": "none"}, "notes_on_the_results": {"notes": ["The conductivity isn't settled, since at 300 K the calculated widths of its phonons are on average 16.0% of their frequencies, counting none as over 100%, and we trust this perturbation theory only up to 8%. The fitted force constants give no imaginary phonon.", "The solution itself came to 0.80 W/(m K), as a mean over directions. That and the figures below may be far off, and count as no values. In our tests, crystals that were too anharmonic mostly came out at 0.4 to 0.9 times their measured conductivities, but CuI at 4 times. The force constants were fitted to the forces in 118 randomly displaced supercells, with Born charges found by perturbation theory with r²SCAN.", "By direction, the solution came to 0.88 W/(m K) along a, 0.78 along b and 0.76 along c.", "The heat capacity is 2.44 MJ/(m³ K). In displacements as large as classical thermal motion's, the cubic forces are 22% of the harmonic ones. The strongest bonds set that figure, which says little of a loosely held atom. Over all the modes, most of which carry little heat, the phonons' widths are on average 16.0% of their frequencies. Four-phonon collisions make 26% of the scattering of those that carry the heat.", "Half of the heat is carried by phonons below 63 cm⁻¹, and nine tenths below 543, in a spectrum that reaches 658 and whose widest gap runs from 354 to 440. Half is carried by free paths of over 1.0 nm, in modes that hold 4.1% of the heat capacity. Half is carried by phonons that are faster than 1.7 km/s, and half by those that live longer than 0.60 ps. These medians follow whichever modes still carry the heat, so more scattering can raise them.", "By frequency, in steps of 100 cm⁻¹ from zero, the shares of the heat are 60, 13, 8, 4, 2 and 9%, with 5% above 600. By branch, counted from the lowest at each wavevector, the first 6 carry 16, 18, 11, 4, 2 and 3%, and the other 30 together 46%.", "These are the 8 modes with the largest shares of the heat on this mesh of 693 wavevectors, each with its number of equivalent wavevectors, its frequency, speed and lifetime, and their joint share: branch 2 at q = (1/11, 0, 0), ×2, 14 cm⁻¹, 2.0 km/s, 29 ps, 3.5%; branch 3 at q = (0, 1/7, 0), ×2, 30 cm⁻¹, 4.2 km/s, 5.8 ps, 2.9%; branch 2 at q = (0, 1/7, 0), ×2, 14 cm⁻¹, 2.0 km/s, 17 ps, 2.1%; branch 3 at q = (0, 1/7, 1/9), ×4, 37 cm⁻¹, 3.7 km/s, 2.0 ps, 1.4%; branch 1 at q = (0, 1/7, 1/9), ×4, 15 cm⁻¹, 1.6 km/s, 9.6 ps, 1.3%; branch 2 at q = (0, 0, 1/9), ×2, 11 cm⁻¹, 1.7 km/s, 15 ps, 1.3%; branch 3 at q = (0, 0, 1/9), ×2, 25 cm⁻¹, 3.8 km/s, 2.9 ps, 1.2%; branch 2 at q = (0, 1/7, 1/9), ×4, 21 cm⁻¹, 2.1 km/s, 5.4 ps, 1.2%. The modes nearest Γ also stand for the longer waves that the mesh misses, so their shares, and those of the lowest frequencies, depend on the mesh. The four-phonon rates are sampled at random, so the lifetime and share of a mode that is scattered mostly that way can be far off.", "It would be 22% higher without four-phonon scattering, the same with one isotope of each element, and the same by relaxation times, which treat every collision as resisting the flow. Tunnelling between modes gives 49% of it, or 0.39 W/(m K), which is left out of the shares of the heat above. Our own correction for the longest sound waves, which phono3py's mesh samples poorly, gives 5% of the conductivity. In grains of 100 nm, whose walls scatter every phonon, it is 0.78 W/(m K), or 98% as much. That includes 0.39 W/(m K) of tunnelling, which was calculated again with the walls' scattering added to the modes' widths. Of the heat in those grains, tunnelling aside, half is carried below 72 cm⁻¹ and nine tenths below 552, and the lowest three branches carry 42%. With tunnelling, the conductivity within such a grain is 0.85 W/(m K) along a, 0.75 along b and 0.74 along c. Tunnelling isn't calculated again for the mean values without four-phonon scattering and with one isotope of each element, but is held at 0.39 W/(m K).", "By the fitted force constants, the lowest optical mode at Γ is 43 cm⁻¹, moving the atoms mostly along a, with 98% of its kinetic energy on Ag; and the lowest mode of the waves that double the cell, at q = (1/2, 0, 1/2), is 17 cm⁻¹, with 73% of its kinetic energy on Ag and 12% on F. Under 40 cm⁻¹ the fit can be off by tens of cm⁻¹, and can hide a weak instability. A mode can be low because its atoms are heavy, so these shares needn't show which atom is held most loosely.", "At 300 K its phonons are strongly damped. Heat then also shifts their frequencies, which is left out, and can change the value by a third or more.", "A separate calculation of its harmonic spectrum, by frozen waves, found no imaginary mode at its own wavevectors."]}, "run_times": {"this_property": ["Drawing of randomly displaced supercells: 3 s on 4 vCPUs (AMD EPYC).", "r²SCAN single point, 100 runs: from 7 s (48 atoms, 2×2×2 k-mesh) to 33 s (60 atoms, 3×3×3 k-mesh) on 16 vCPUs (AMD EPYC), summing to 21 min.", "r²SCAN single point, 22 runs (36 atoms, 12 k-points): 16 to 25 s each on 4 vCPUs (AMD EPYC), summing to 8.0 min.", "r²SCAN DFPT permittivity and Born charges with their ground state (12 atoms, 80 k-points, further k-points of its own for the field's response): 13 s on 16 vCPUs (AMD EPYC).", "phono3py and FourPhonon, phonon Boltzmann transport with three-phonon scattering and randomly sampled four-phonon processes, after a fit of force constants to given forces (12 atoms, 693 three-phonon q-points): 5.4 min on 16 vCPUs (AMD EPYC).", "Together these used 7.6 vCPU-hours."]}}